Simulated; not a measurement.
{"formula": "TlHgInCl4", "space_group": "C2/m", "property": "electric field gradients and quadrupole couplings", "method": {"name": "r²SCAN+rVV10", "program": "dft", "known_error": "These runs use's own PAW data, which differ from the ground state's."}, "notes": ["The gradients are for atoms at rest. Vzz is the tensor's principal value of largest size. A coupling is the size of eQVzz/h, for the isotope's tabulated quadrupole moment Q (Stone, IAEA, INDC(NDS)-0833, 2021). A site's number counts its element's sites in the structure's order.", "Spin–orbit coupling is left out, which can move the gradients at and beside Tl, Hg and In. In our tests it moved some heavy elements' by next to nothing, and Bi's in Bi₂Se₃ by over half.", "We haven't compared a gradient at Tl and Hg with measurement, so the known error doesn't cover it.", "The remaining notes are on the crystal's structure and ground state.", "Without spin–orbit coupling, the gap in r²SCAN+rVV10 of a halide of Tl or Pb is typically about 10% too narrow."], "caution": "Some of these results are doubtful; see the notes after them.", "structure": {"cell": {"a": 14.739, "b": 9.457, "c": 8.453, "beta": 117.49}, "sites": [["Tl", "4i", 0.2037, 0, 0.2999], ["Hg", "4i", 0.4388, 0, 0.6189], ["In", "4i", 0.1825, 0, 0.7832], ["Cl", "4i", 0.043, 0, 0.8494], ["Cl", "4i", 0.3307, 0, 0.0637], ["Cl", "8j", 0.1745, 0.1967, 0.6023]], "relaxed_in": "r²SCAN+rVV10", "starting_structure": "a calculated one from the Alexandria database"}, "values": {"sites": {"Tl": {"Vzz_1e21_V_per_m2": -7.22, "asymmetry": 0.81}, "Hg": {"Vzz_1e21_V_per_m2": -2.29, "asymmetry": 0.1, "Vzz_axis": "towards a neighbouring Hg", "isotope": "201Hg", "quadrupole_coupling_size_MHz": 21.5, "highest_NQR_line_MHz": 10.7}, "In": {"Vzz_1e21_V_per_m2": -3.45, "asymmetry": 0.64, "isotope": "115In", "quadrupole_coupling_size_MHz": 64.3, "highest_NQR_line_MHz": 10.4}, "Cl1": {"Vzz_1e21_V_per_m2": 15.9, "asymmetry": 0.14, "isotope": "35Cl", "quadrupole_coupling_size_MHz": 31.5, "highest_NQR_line_MHz": 15.8}, "Cl2": {"Vzz_1e21_V_per_m2": 16.7, "asymmetry": 0.13, "isotope": "35Cl", "quadrupole_coupling_size_MHz": 33.0, "highest_NQR_line_MHz": 16.5}, "Cl3": {"Vzz_1e21_V_per_m2": 15.4, "asymmetry": 0.15, "isotope": "35Cl", "quadrupole_coupling_size_MHz": 30.4, "highest_NQR_line_MHz": 15.3}}}, "ground_state": {"method": "r²SCAN+rVV10", "program": "dft", "energy_above_hull_meV_per_atom": 144, "magnetic_order": "none"}, "notes_on_the_results": {"notes": ["Where the asymmetry is near 1, Vzz's sign and axis say little."]}, "run_times": {"this_property": ["r²SCAN+rVV10 single point with electric field gradients (14 atoms, 80 k-points): 21 s on 4 vCPUs (Intel Xeon)."]}}